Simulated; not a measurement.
{"series": "Hf(CH3)* → Hf* + CH3*, on the clean faces of conductors", "what_changes": "the face", "about": "These values are gathered from the members' own records, and the series may have further members that aren't given here. A pair of members is compared in the methods that have both. The methods disagree on it if two put it in opposite orders, each by more than any stated margin, and it's otherwise too close to tell if one is within that margin. Signs are counted likewise. A percentage is null where the mean size is within the margin. Agreement between methods doesn't show that they're right.", "quantities": [{"quantity": "the reaction's energy, in eV", "methods_and_checks": ["Plane-wave PAW DFT. rev-vdW-DF2 made the structures and vibrations, from starts that learned potentials proposed, and r²SCAN+rVV10, optB88-vdW and RPBE are single points on those structures. optB88-vdW is close kin to rev-vdW-DF2, so their agreement shows little, and RPBE has no dispersion, so it binds large fragments too weakly. A star marks what is adsorbed. Each fragment is alone in its cell on a clean face, where a film that grows is crowded and rough. Energies are electronic, with no zero-point energy unless they say so. Against 9 binding energies of H, O and small molecules on Ru, Rh and Ir, derived from measurements, the mean absolute error was 0.33 eV (29% of the mean size) in rev-vdW-DF2, 0.49 (43%) in r²SCAN+rVV10, 0.33 (29%) in optB88-vdW and 0.29 (25%) in RPBE. In rev-vdW-DF2, all of them were too strong. RPBE's error is mostly that of NH₃ and two alkanes, which it binds too weakly or not at all. In rev-vdW-DF2, 7 differences between them of over 0.2 eV (0.61 on average) were 25% off, and 100% had the right sign. So rev-vdW-DF2 missed our pass mark (0.2 eV and 25%, with differences under 50% off and 85% right in sign). Trends between faces are barely tested. No measured case had a halogen, a precursor or a large ligand, or was on Mo or a compound. In all 26 whole reactions that were checked against tabulated enthalpies (of metal halides, carbonyls and RuO₄), all four methods put the way from the gaseous precursor to the film too far uphill, by a mean 1.6 to 1.9 eV a molecule (47% to 57% of the mean size). Their spread doesn't show this error, and how it's shared among the steps is unknown."], "members": [{"member": "HfN(100)", "rev-vdW-DF2": 0.68, "r²SCAN+rVV10": 0.61, "optB88-vdW": 0.58, "RPBE": 0.47}, {"member": "HfSi(210)", "rev-vdW-DF2": 1.05, "r²SCAN+rVV10": 1.22, "optB88-vdW": 1.1, "RPBE": 1.2}], "agreement": {"margin": 0.05, "all methods but RPBE": {"on_each_member's_sign": {"agree": 2, "disagree": 0}, "on_each_pair's_order": {"agree": 1, "disagree": 0}}, "all methods": {"on_each_member's_sign": {"agree": 2, "disagree": 0}, "on_each_pair's_order": {"agree": 1, "disagree": 0}}, "r²SCAN+rVV10 against rev-vdW-DF2": {"on_each_member's_sign": {"agree": 2, "disagree": 0}, "on_each_pair's_order": {"agree": 1, "disagree": 0}, "mean_difference": 0.05, "mean_absolute_difference_as_percent_of_the_mean_size": 13.9, "mean_absolute_difference_in_changes_between_members_as_percent_of_their_mean_size": 64.9}, "optB88-vdW against rev-vdW-DF2": {"on_each_member's_sign": {"agree": 2, "disagree": 0}, "on_each_pair's_order": {"agree": 1, "disagree": 0}, "mean_difference": -0.025, "mean_absolute_difference_as_percent_of_the_mean_size": 8.7, "mean_absolute_difference_in_changes_between_members_as_percent_of_their_mean_size": 40.5}, "RPBE against rev-vdW-DF2": {"on_each_member's_sign": {"agree": 2, "disagree": 0}, "on_each_pair's_order": {"agree": 1, "disagree": 0}, "mean_difference": -0.03, "mean_absolute_difference_as_percent_of_the_mean_size": 20.8, "mean_absolute_difference_in_changes_between_members_as_percent_of_their_mean_size": 97.3}}}, {"quantity": "the barrier, as the rise from the reactants to the highest of them, the top and the products, in eV", "methods_and_checks": ["Plane-wave PAW DFT. rev-vdW-DF2 made the structures and vibrations, from starts that learned potentials proposed, and r²SCAN+rVV10, optB88-vdW and RPBE are single points on those structures. optB88-vdW is close kin to rev-vdW-DF2, so their agreement shows little, and RPBE has no dispersion, so it binds large fragments too weakly. A star marks what is adsorbed. Each fragment is alone in its cell on a clean face, where a film that grows is crowded and rough. Energies are electronic, with no zero-point energy unless they say so. Against 15 barriers of small molecules on Ru, Rh, Ir and NiAl, derived from measurements (three are those of functionals that match molecular beams, one of them RPBE), the mean absolute error was 0.41 eV (46% of the mean size) in rev-vdW-DF2, 0.50 (55%) in r²SCAN+rVV10, 0.35 (39%) in optB88-vdW and 0.16 (18%) in RPBE. On average rev-vdW-DF2 put the 7 from the gas 0.56 eV (77%) too low, the 5 splittings on the surface 0.29 eV (31%) too low and the 3 recombinations 0.28 eV (22%) too high. In rev-vdW-DF2, 29 differences between them of over 0.2 eV (0.87 on average) were 58% off, and 86% had the right sign. So rev-vdW-DF2 missed our pass mark (0.2 eV and 25%, with differences under 50% off and 85% right in sign). RPBE met it. Trends between faces are barely tested. No measured case had a halogen, a precursor or a large ligand, or was on Mo or a silicide. In all 26 whole reactions that were checked against tabulated enthalpies (of metal halides, carbonyls and RuO₄), all four methods put the way from the gaseous precursor to the film too far uphill, by a mean 1.6 to 1.9 eV a molecule (47% to 57% of the mean size). Their spread doesn't show this error, and how it's shared among the steps is unknown."], "members": [{"member": "HfN(100)", "rev-vdW-DF2": 1.11, "r²SCAN+rVV10": 1.1, "optB88-vdW": 1.04, "RPBE": 1.1}, {"member": "HfSi(210)", "rev-vdW-DF2": 1.4, "r²SCAN+rVV10": 1.62, "optB88-vdW": 1.37, "RPBE": 1.41}], "agreement": {"margin": 0.05, "all methods but RPBE": {"on_each_member's_sign": {"agree": 2, "disagree": 0}, "on_each_pair's_order": {"agree": 1, "disagree": 0}}, "all methods": {"on_each_member's_sign": {"agree": 2, "disagree": 0}, "on_each_pair's_order": {"agree": 1, "disagree": 0}}, "r²SCAN+rVV10 against rev-vdW-DF2": {"on_each_member's_sign": {"agree": 2, "disagree": 0}, "on_each_pair's_order": {"agree": 1, "disagree": 0}, "mean_difference": 0.105, "mean_absolute_difference_as_percent_of_the_mean_size": 9.2, "mean_absolute_difference_in_changes_between_members_as_percent_of_their_mean_size": 79.3}, "optB88-vdW against rev-vdW-DF2": {"on_each_member's_sign": {"agree": 2, "disagree": 0}, "on_each_pair's_order": {"agree": 1, "disagree": 0}, "mean_difference": -0.05, "mean_absolute_difference_as_percent_of_the_mean_size": 4.0, "mean_absolute_difference_in_changes_between_members_as_percent_of_their_mean_size": 13.8}, "RPBE against rev-vdW-DF2": {"on_each_member's_sign": {"agree": 2, "disagree": 0}, "on_each_pair's_order": {"agree": 1, "disagree": 0}, "mean_difference": 0.0, "mean_absolute_difference_as_percent_of_the_mean_size": 0.8, "mean_absolute_difference_in_changes_between_members_as_percent_of_their_mean_size": 6.9}}}]}